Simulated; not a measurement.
{"formula": "Mg2IrCu", "space_group": "Fm-3m", "property": "relaxed structure and formation energy", "method": {"name": "r²SCAN", "program": "our DFT code", "known_error": "On alloys and other crystals with few anions or none in our tests, it missed measured formation enthalpies by 0.05 eV per atom and volumes by 1.5% on average. Its competing phases and elements may have used any of our builds. Put on one zero, their energies agreed within 0.13 meV per atom in nine of ten, but about one magnetic run in fifty ended in another state."}, "notes": ["A learned potential took the relaxation's first steps, and DFT finished it. No distortion of lower symmetry was looked for, except any that an order of spins or orbitals brings, so the crystal may be unstable against one.", "The values with spin–orbit coupling rest on a further run, with no atom moved. All the others leave it out. In our tests on six compounds, our DFT code and VASP differed by 0.01 eV per atom on average in the coupling's effect on the formation energy.", "The hull is built from a list of measured and predicted phases of these elements, in the same method. Most of those were relaxed by a learned potential and then loosely by DFT, which in a few left the potential's cell as it was.", "In our tests the cohesive energies of 22 transition metals missed by 0.4 eV per atom on average, and a compound carries its elements' errors in proportion.", "The states at the Fermi level are averaged over about 0.1 eV.", "The formation energy is relative to hcp Mg, fcc Ir and fcc Cu.", "Our list of phases has no other structure of this formula, so none was compared."], "structure": {"cell": {"a": 6.189}, "sites": [["Mg", "8c", 0.25, 0.25, 0.25], ["Ir", "4a", 0, 0, 0], ["Cu", "4b", 0.5, 0.5, 0.5]], "relaxed_in": "r²SCAN", "before_relaxation": {"source": "a calculated one from the Alexandria database", "space_group": "Fm-3m", "cell": {"a": 6.254}, "sites": [["Mg", "8c", 0.25, 0.25, 0.25], ["Ir", "4a", 0, 0, 0], ["Cu", "4b", 0.5, 0.5, 0.5]]}}, "values": {"formation_energy_eV_per_atom": -0.257, "energy_above_hull_meV_per_atom": 34, "cohesive_energy_eV_per_atom": 3.87, "band_gap_eV": 0.0, "states_at_fermi_level_per_eV_per_atom": 0.33, "unenhanced_sommerfeld_coefficient_mJ_per_K2_per_mol_of_atoms": 0.78, "density_g_per_cm3": 8.53, "volume_Å3_per_atom": 14.82, "magnetic_order": "none", "formation_energy_with_spin_orbit_eV_per_atom": -0.238, "band_gap_with_spin_orbit_eV": 0.0, "states_at_fermi_level_with_spin_orbit_per_eV_per_atom": 0.34, "dimensions_of_bonding": 3, "is_polar": false, "nearest_neighbours_Å": {"Mg–Cu": 2.68, "Mg–Ir": 2.68}, "neighbours": {"Mg": "4 Ir at 2.68 Å, 4 Cu at 2.68 Å and 6 Mg at 3.09 Å", "Ir": "8 Mg at 2.68 Å and 6 Cu at 3.09 Å", "Cu": "8 Mg at 2.68 Å and 6 Ir at 3.09 Å"}, "lowest_mixture_of_other_formulas": [{"formula": "Mg2IrCu3", "space_group": "R-3m", "share_of_atoms": 0.5, "formation_energy_eV_per_atom": -0.215, "structure_is_from": "Alexandria"}, {"formula": "Mg3Ir", "space_group": "P6_3cm", "share_of_atoms": 0.333, "formation_energy_eV_per_atom": -0.35, "structure_is_from": "the Materials Project"}, {"formula": "MgIr", "space_group": "Cmce", "share_of_atoms": 0.167, "formation_energy_eV_per_atom": -0.401, "structure_is_from": "the Materials Project"}], "energy_above_that_mixture_meV_per_atom": 34}, "notes_on_the_results": {"notes": ["The relaxed crystal is itself among the listed phases, one built by analogy.", "No lower state came from starting with parallel spins."]}, "run_times": {"relaxation_and_ground_state": ["The learned potential PET-MAD, first guess at the structure, which DFT may not use (4 atoms): 17 s on 4 vCPUs (AMD EPYC).", "Our DFT code, r²SCAN single point, 4 runs (4 atoms): from 4 s (8×8×8 k-mesh, light settings) to 5 s (8×8×8 k-mesh, spin-polarised, light settings) on 4 vCPUs (AMD EPYC), summing to 19 s.", "Our DFT code, r²SCAN relaxation, 2 runs (4 atoms): 6 s (9×9×9 k-mesh, 5 steps) and 12 s (15×15×15 k-mesh, 4 steps) on 4 vCPUs (AMD EPYC).", "Our DFT code, r²SCAN single point with band energies (4 atoms, 9×9×9 k-mesh, bands at 132 k-points): 7 s on 4 vCPUs (AMD EPYC).", "Our DFT code, r²SCAN single point with density of states (4 atoms, 13×13×13 k-mesh): 7 s on 4 vCPUs (AMD EPYC).", "Our DFT code, r²SCAN+SOC single point with density of states (4 atoms, 13×13×13 k-mesh): 9 s on 16 vCPUs (AMD EPYC).", "Together these used 6.9 vCPU-minutes."]}}